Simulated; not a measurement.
{"formula": "Na3AsSe4", "space_group": "I-43m", "property": "relaxed structure and formation energy", "method": {"name": "r²SCAN+rVV10", "program": "dft", "known_error": "On compounds with a large volume per atom in our tests, it missed measured formation enthalpies by 0.06 eV per atom and volumes by 1.7% on average. Its competing phases and elements may have used any of our builds. Put on one zero, their energies agreed within 0.13 meV per atom in nine of ten, but about one magnetic run in fifty ended in another state."}, "notes": ["A learned potential took the relaxation's first steps, and DFT finished it. No distortion of lower symmetry was looked for, except any that an order of spins or orbitals brings, so the crystal may be unstable against one.", "The hull is built from a list of measured and predicted phases of these elements, in the same method. Most of those were relaxed by a learned potential and then loosely by DFT, which in a few left the potential's cell as it was.", "The formation energy is relative to bcc Na, grey As and trigonal Se.", "Our list of phases has no other structure of this formula, so none was compared."], "caution": "Some of these results are doubtful; see the notes after them.", "structure": {"cell": {"a": 7.302}, "sites": [["Na", "6b", 0, 0.5, 0.5], ["As", "2a", 0, 0, 0], ["Se", "8c", 0.1846, 0.1846, 0.1846]], "relaxed_in": "r²SCAN+rVV10", "before_relaxation": {"source": "a calculated one, made by putting other elements into a structure from the Materials Project or the Crystallography Open Database and relaxing it with the learned potential PET-OMat", "space_group": "I-43m", "cell": {"a": 7.449}, "sites": [["Na", "6b", 0, 0.5, 0.5], ["As", "2a", 0, 0, 0], ["Se", "8c", 0.1834, 0.1834, 0.1834]]}}, "values": {"formation_energy_eV_per_atom": -0.841, "energy_above_hull_meV_per_atom": 0, "cohesive_energy_eV_per_atom": 3.0, "band_gap_eV": 0.84, "gap_is_direct": true, "least_direct_gap_eV": 0.84, "density_g_per_cm3": 3.92, "volume_Å3_per_atom": 24.34, "magnetic_order": "none", "dimensions_of_bonding": 3, "is_polar": false, "nearest_neighbours_Å": {"As–Se": 2.34, "Na–Se": 2.99}, "neighbours": {"Na": "8 Se (4 at 2.99 and 4 at 3.52 Å) [NaSe₈ triangular dodecahedron]", "As": "4 Se at 2.34 Å [AsSe₄ tetrahedron]", "Se": "1 As at 2.34 Å and 6 Na (3 at 2.99 and 3 at 3.52 Å)"}, "shortest_distances_of_other_pairs_Å": {"Na–Na": 3.65, "Na–As": 3.65}, "lowest_mixture_of_other_formulas": [{"formula": "Na3AsSe3", "space_group": "P2_13", "share_of_atoms": 0.7, "formation_energy_eV_per_atom": -0.946, "structure_is_from": "the Materials Project"}, {"formula": "NaSe3", "space_group": "C2/c", "share_of_atoms": 0.2, "formation_energy_eV_per_atom": -0.513, "structure_is_by_analogy": true}, {"formula": "NaAsSe2", "space_group": "Pc", "share_of_atoms": 0.1, "formation_energy_eV_per_atom": -0.64, "structure_is_from": "the Materials Project"}], "energy_above_that_mixture_meV_per_atom": -12}, "notes_on_the_results": {"notes": ["Through its 8 Se, Na shares faces with 4 Na, edges with 8 Na and 2 As, and corners with 8 Na and 4 As. Through its 4 Se, As shares edges with 6 Na, and corners with 12 Na.", "The relaxed crystal is itself among the listed phases, one built by analogy with a form of Na₃PSe₄.", "No moments survive from a start with parallel spins.", "The band gap is direct, at H.", "At its size, the gap in r²SCAN+rVV10 is typically 20 to 40% too narrow, by our tests, and can be under half the real one."]}, "run_times": {"relaxation_and_ground_state": ["r²SCAN+rVV10 single point, 2 runs (8 atoms): 8 s (4×4×4 k-mesh, spin-polarised) and 13 s (6×6×6 k-mesh) on 4 vCPUs (Intel Xeon).", "r²SCAN+rVV10 relaxation (8 atoms, 5×5×5 k-mesh, 5 steps): 28 s on 4 vCPUs (AMD EPYC 7R43).", "r²SCAN+rVV10 single point with band energies, 3 runs (8 atoms, 5×5×5 k-mesh): from 11 s (bands at 11 k-points) to 17 s (bands at 47 k-points) on 4 vCPUs (Intel Xeon), summing to 44 s.", "Together these used 6.2 vCPU-minutes."]}}